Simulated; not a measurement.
{"formula": "TlHgCl3", "space_group": "Pnma", "property": "the band gap in LAK, TASK, mTASK or HLE17, semilocal stand-ins for a hybrid", "method": {"name": "a meta-GGA made for gaps, starting from the crystal as relaxed in r²SCAN+rVV10", "program": "VASP 6.6.1", "settings": {"functional": "TASK"}, "run_in": "TASK", "in_general": "Each meta-GGA is self-consistent on the ground state's structure and magnetic order, without spin–orbit coupling. Against measured gaps, our mean signed errors for s–p semiconductors and for insulators over 4.5 eV were: TASK +0.1 and −0.5 eV, mTASK +0.4 and +0.5, LAK −0.2 and −2.4, HLE17 −0.3 and −1.7, and r²SCAN −0.6 and −2.5. All were low for oxides with empty d shells, and TASK averaged −0.7 in oxides and fluorides. VASP gives the levels, and our own scripts find the band edges. Any check in GPAW calls Libxc through a wrapper of our own for LAK and HLE17, and makes some of its PAW files afresh.", "caveats": ["With Tl, Pb or Bi, TASK's gaps lay 0.9 eV over the measured ones on average in our 15 tests, partly for want of spin–orbit coupling."]}, "notes": ["With Tl, Pb or Bi, TASK's gaps lay 0.9 eV over the measured ones on average in our 15 tests, partly for want of spin–orbit coupling."], "structure": {"cell": {"a": 8.911, "b": 4.275, "c": 14.072}, "sites": [["Tl", "4c", 0.0601, 0.25, 0.1704], ["Hg", "4c", 0.3268, 0.25, 0.95], ["Cl", "4c", 0.2201, 0.25, 0.7909], ["Cl", "4c", 0.3441, 0.25, 0.5134], ["Cl", "4c", 0.4594, 0.25, 0.1044]], "relaxed_in": "r²SCAN+rVV10", "starting_structure": "a calculated one from the Materials Project"}, "values": {"band_gap_in_TASK_in_eV": 3.43, "excess_of_the_least_direct_gap_over_the_band_gap_in_TASK_in_eV": 0}, "notes_on_the_results": {"notes": ["Band gap in TASK, by VASP, on the structure that r²SCAN+rVV10 gave: 3.43 eV, direct, at the zone-boundary point k = (0, 0, 0.5). Here k is in the reciprocal axes of the conventional cell.", "Band gap in r²SCAN+rVV10 itself, by our DFT code in the ground state: 2.76 eV, direct, at the zone-boundary point k = (0, 0, 0.5)."]}, "run_times": {"this_calculation": ["VASP, TASK ground state and band-edge search (20 atoms, 16 k-points): 16 min on 16 vCPUs (Intel Xeon)."]}}